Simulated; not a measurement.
{"fragment": "COOH", "formula": "CHO2", "covered_by": "(EtCp)*, 3 in the cell, or 1.9 a nm²", "abbreviations": {"EtCp": "ethylcyclopentadienyl, C7H9"}, "face": "Ir(111)", "about": "Part of a network of reactions for the thermal atomic layer deposition of Ir on itself. The slab was cut from the crystal at rev-vdW-DF2's lattice (a = 3.859 Å), and is 11.1 Å thick, with its lowest 67% of atoms held. In rev-vdW-DF2's tests of this slab with Cl, CO and an adatom, a finer k-mesh than the energies' moved an energy of adsorption by up to 0.02 eV (1.0%), a wider cell (where the site was the same) by 0.05 eV (2.3%), and more held layers by 0.06 eV (2.9%), where the percentages are of those energies' mean size.", "method": "Plane-wave PAW DFT in our DFT code. rev-vdW-DF2 made the structures and vibrations, from starts that learned potentials proposed, and r²SCAN+rVV10, optB88-vdW and RPBE are single points on those structures. optB88-vdW is close kin to rev-vdW-DF2, so their agreement shows little. RPBE has no dispersion, so it binds large fragments too weakly, to the slab and to each other. A star marks what is adsorbed. Energies are electronic, with no zero-point energy unless they say so. PET-MAD ran with D3 dispersion. The slab is Ir150, with its lowest 100 atoms held, in a cell of 1.61 nm² by 30 Å, with a dipole correction. Its k-mesh is 2×2 shifted for structures and 3×3 shifted for energies, which are extrapolated from a Gaussian smearing of 0.2 eV. Each energy had a search for lower electronic states. rev-vdW-DF2's also tested for a magnet, and the other methods have spin only where it found one. In a bond or a structure the slab's atoms are marked (s) and the layer's (l), and z is from the slab's highest atom under the layer alone. Atoms count as bonded within 1.22 times the sum of their covalent radii plus 0.1 Å, and hollows of different stacking aren't told apart. Wavenumbers are with the slab held still, so by the reduced mass the stretch of a bond to one of its atoms is too low, by up to about half where that atom is much the lighter. The layer is held still too, so the stretch of a heavy atom's bond to one of its light atoms can be several times too low. The layer's copies are spectators, and whatever the equation names is added to them. Every structure has that same count, which stay whole on the slab but are arranged anew, and its energy is taken against the layer alone, as its own search arranged it, which needn't be the lowest way. What is added can squeeze the spectators into the rest of a small cell, which can cost more than on a wide face at this coverage. Only a metal atom that is added, bare or in a complex, may bond to spectators, and not if one of its ligands is their like. Any other bond to one counts as another species, and so as another step. Whether such a layer would form, or last at a process's temperature, isn't tested here.", "the_layer_alone_in_rev-vdW-DF2": {"copies_by_their_bonds": {"C to 1 Ir (×5)": 3}}, "known_errors": ["Against 9 binding energies of H, O and small molecules on Ru, Rh and Ir, derived from measurements, the mean absolute error was 0.33 eV (29% of the mean size) in rev-vdW-DF2, 0.49 (43%) in r²SCAN+rVV10, 0.33 (29%) in optB88-vdW and 0.29 (25%) in RPBE. In rev-vdW-DF2, all of them were too strong. RPBE's error is mostly that of NH₃ and two alkanes, which it binds too weakly or not at all. In rev-vdW-DF2, 7 differences between them of over 0.2 eV (0.61 on average) were 25% off, and 100% had the right sign. So rev-vdW-DF2 missed our pass mark (0.2 eV and 25%, with differences under 50% off and 85% right in sign). Trends between faces are barely tested. No measured case had a halogen, a precursor or a large ligand, or was on Mo or a compound.", "That check is of clean faces. Among spectators only two values were checked, water's binding among O on Ru and CO's barrier to burning among O on Rh (with 0.44 of a layer, against the measured 0.5), and the mean absolute error was 0.18 eV (20% of the mean size) in rev-vdW-DF2, 0.33 (37%) in r²SCAN+rVV10, 0.18 (21%) in optB88-vdW and 0.27 (30%) in RPBE. These are too few for a pass.", "A lower arrangement may exist. A fragment that is no step's reactant has seldom had such a start.", "Of 161 random states and tops on covered faces, a search twice as long from another seed found one lower by over 0.1 eV for 29 (18%), by 1.12 eV at most, and only a higher one for 25. It found one for 1 of the 2 that had none.", "In 14 random cases with no spin in the narrower cells, VASP's r²SCAN+rVV10 gave the saddles' heights over their two ends within 0.008 eV of this program's on average (1.0% of their mean size), and 0.04 eV at worst."], "search": "The learned potential PET-MAD relaxed 73 starts, and then 32 changes to the lowest. Some were set aside, as it bonded to a spectator (8 starts); a spectator broke up (4 starts). Another learned potential relaxed the lowest again. DFT relaxed 4 of the proposed structures.", "reaction": "2 H2O(g) + CH4(g) → COOH* + 3.5 H2(g)", "its_energy_eV": {"covered": {"rev-vdW-DF2": 1.06, "r²SCAN+rVV10": 1.11, "optB88-vdW": 0.96, "RPBE": 1.93, "range": "0.97 eV, 77% of their mean size (0.15 eV without RPBE)", "signs": "agree"}, "clean": {"rev-vdW-DF2": 1.02, "r²SCAN+rVV10": 1.05, "optB88-vdW": 0.98, "RPBE": 1.9}}, "rise_from_the_clean_face_eV": {"rev-vdW-DF2": 0.03, "r²SCAN+rVV10": 0.06, "optB88-vdW": -0.02, "RPBE": 0.04, "range": "0.08 eV, of values near zero (0.08 eV without RPBE)", "signs": "too near zero to tell"}, "in_rev-vdW-DF2": {"bonded": "O to 1 Ir; C to 1 Ir", "bonded_on_the_clean_face": "O to 1 Ir; C to 1 Ir", "bonds_to_the_slab_Å": {"O1–Ir(s)": [2.23], "C2–Ir(s)": [1.98]}, "own_bonds_Å": {"O1–C2": 1.27, "C2–O3": 1.34, "O3–H4": 0.98}, "bader_charge_e": -0.34, "bader_charges_e": {"O1": -1.09, "C2": 1.26, "O3": -1.08, "H4": 0.57}, "work_function_eV": {"the_layer_alone": 3.85, "with_it": 4.02}, "wavenumbers_cm-1": "56 135 161 296 362 540 591 698 1120 1229 1429 3518", "to_the_nearest_spectators_Å": ["O1–H(l) 2.68", "O1–H(l) 2.97", "O1–H(l) 3.52"], "structure_Å": "O1 0.00 0.00 1.92; C2 0.64 -1.08 1.74; O3 1.04 -1.71 2.86; H4 1.52 -2.51 2.55; Ir(s) -0.35 0.60 -0.20; Ir(s) 1.00 -1.75 -0.09; H(l) 0.15 2.59 2.58; H(l) 2.47 1.51 2.58; H(l) -3.01 -1.76 2.41"}, "notes": ["Some of the clean face's values are from a cell of another width."], "run_times": ["a search for a fragment's layers with the learned potential PET-MAD (262 atoms): 4,219 s on 16 vCPUs (AMD EPYC).", "anneals by molecular dynamics, and relaxations with a learned potential, and not DFT (198 atoms): 129 s on one shared H100.", "relaxations with a learned potential, and not DFT, 2 runs (198 to 202 atoms): 2 s each on one shared H100.", "rev-vdW-DF2 relaxation of a slab in our DFT code, 8 runs (198 to 202 atoms): 288 to 971 s each on 16 vCPUs (AMD EPYC, Intel Xeon).", "a run of our DFT code that needed more memory, 2 runs (198 atoms): 354 to 375 s each on 16 vCPUs (AMD EPYC).", "rev-vdW-DF2 single point on a slab in our DFT code, with a search for lower electronic states, 3 runs (198 to 202 atoms): 757 to 1,034 s each on 32 vCPUs (AMD EPYC).", "a search for a fragment's poses with the learned potential PET-MAD (154 atoms): 1,000 s on 16 vCPUs (AMD EPYC).", "a search for a fragment's poses among spectators with the learned potential PET-MAD (202 atoms): 790 s on 16 vCPUs (Intel Xeon).", "r²SCAN+rVV10 single point on a slab in our DFT code, with a search for lower electronic states (198 atoms): 1,107 s on 16 vCPUs (AMD EPYC).", "optB88-vdW single point on a slab in our DFT code, with a search for lower electronic states (198 atoms): 340 s on 16 vCPUs (AMD EPYC).", "RPBE single point on a slab in our DFT code, with a search for lower electronic states (198 atoms): 311 s on 16 vCPUs (AMD EPYC).", "rev-vdW-DF2 single point on a slab in our DFT code, with a search for lower electronic states (198 atoms): 130 s on 16 vCPUs (AMD EPYC).", "rev-vdW-DF2 force constants of an adsorbate by finite differences in our DFT code (202 atoms): 1,383 s on 16 vCPUs (AMD EPYC).", "r²SCAN+rVV10 single point on a slab in our DFT code, with a search for lower electronic states (202 atoms): 354 s on 32 vCPUs (AMD EPYC).", "optB88-vdW single point on a slab in our DFT code, with a search for lower electronic states (202 atoms): 196 s on 32 vCPUs (AMD EPYC).", "RPBE single point on a slab in our DFT code, with a search for lower electronic states (202 atoms): 132 s on 32 vCPUs (Intel Xeon)."]}